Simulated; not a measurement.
{"formula": "MgNi14Ir", "space_group": "Amm2", "property": "orbital make-up of the electronic states", "method": {"name": "r²SCAN, with Löwdin's projections of the states", "program": "our DFT code", "known_error": "In our tests on 61 crystals, our DFT code and VASP agreed within 0.05 eV on a centre and 1 point on a share nine times in ten, but another choice of orbitals often changes a share by 10 to 60% of itself, and typically moves a centre by 0.1 eV, or by 0.3 for an early metal's d and 0.7 for a metal's p."}, "notes": ["Our DFT code projects the states on free atoms' orbitals, made orthogonal by Löwdin's method, and our own script averages over energy, so counts and shares are approximate.", "A shell's centre is the mean energy of the middle 80% of its filled states, over all its element's atoms, and its marks are the means around their 10% and 90% points. Its count includes its share of the bonds, so a formally empty shell has one too.", "Energies are from the Fermi level, and states are counted down to −12 eV. A shell may have gaps between its marks, so its centre is a mean and needn't be a level. Weight in a distant band can pull a mark far out, and the centre too.", "Densities of states are of both spins, and are converged to about 5%, except beside narrow peaks and in dips. Those at the Fermi level are averaged over about 0.1 eV, so beside a steep edge they take in its tail.", "The rest of the states lies in shells that aren't named, such as most elements' outer s, or in no orbital, as between the atoms. Most metals' empty p shells aren't projected on, so their neighbours' counts and shares take in part of that weight.", "These states are calculated without spin–orbit coupling, which would split Ir 5d.", "The remaining notes are on the crystal's structure and ground state.", "r²SCAN can give a metal moments that are too large, or that the real one lacks, and can choose the wrong order."], "values": {"filled_shells": {"Ni 3d": {"electrons_per_atom": 8.8, "centre_eV": -2.23, "lower_mark_eV": -4.2, "upper_mark_eV": -0.7}, "Ir 5d": {"electrons_per_atom": 8.2, "centre_eV": -3.48, "lower_mark_eV": -5.4, "upper_mark_eV": -0.7}}, "states_at_the_fermi_level_per_eV_per_atom": 1.11, "mean_states_per_eV_per_atom_in_ranges_from_the_fermi_level": {"−1.5 to 0 eV": 1.81, "−0.3 to 0 eV": 1.1, "0 to 0.3 eV": 0.99, "0 to 1.5 eV": 0.65}, "shares_at_the_fermi_level_percent": {"Ni 3d": 87, "Ir 5d": 5, "the rest": 8}, "states_at_the_fermi_level_per_eV_per_atom_of_its_element": {"Ni 3d": 1.11, "Ir 5d": 0.81}}, "structure": {"cell": {"a": 8.175, "b": 5.018, "c": 8.669}, "sites": [["Mg", "2a", 0, 0, 0], ["Ni", "2b", 0.5, 0, 0.1671], ["Ni", "2b", 0.5, 0, 0.666], ["Ni", "4c", 0.251, 0, 0.332], ["Ni", "4c", 0.257, 0, 0.832], ["Ni", "4d", 0, 0.2498, 0.2497], ["Ni", "4e", 0.5, 0.2478, 0.415], ["Ni", "8f", 0.2578, 0.2489, 0.5844], ["Ir", "2a", 0, 0, 0.4998]], "relaxed_in": "r²SCAN", "starting_structure": "a calculated one from the Alexandria database"}, "ground_state": {"method": "r²SCAN", "program": "our DFT code", "energy_above_hull_meV_per_atom": 71, "magnetic_order": "ferromagnetic"}, "notes_on_the_results": {"notes": ["Within 1.5 eV of the Fermi level the density of states, per eV and atom and averaged over about 0.1 eV, is highest (2.90) at −1.15 eV. Within 1.5 eV of the Fermi level it is lowest (0.28) at +1.40 eV."]}, "run_times": {"this_property": ["Our DFT code, r²SCAN single point with density of states (16 atoms, 320 k-points, 1,800-point k-mesh for the density of states, spin-polarised): 2.6 min on 16 vCPUs (AMD EPYC)."]}}